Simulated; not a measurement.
{"formula": "Ba3W2O9", "space_group": "R-3m", "property": "lattice thermal conductivity", "of": {"temperature_K": 300}, "method": {"name": "harmonic phonons by finite displacements in r²SCAN", "program": "Our DFT code for the forces and phonopy 4.13 for the interpolation, with our own scripts for the force constants and sums", "known_error": "In our tests of r²SCAN, 11 of 136 crystals with a measured structure had an imaginary mode, and in 7 crystals whose lowest mode was at 20i to 73i cm⁻¹, VASP's lay within 9 cm⁻¹ of it."}, "notes": ["The values leave out spin–orbit coupling.", "The remaining notes are on the crystal's structure and ground state.", "In a wide-gap oxide of Ti, V, Nb, Ta, Mo or W, the gap in r²SCAN is typically 0 to 15% below the measured edge of absorption, by our tests."], "caution": "Some of these results are doubtful; see the notes after them.", "values": {"conductivity_W_per_m_K": null}, "structure": {"cell": {"a": 5.742, "c": 20.9}, "sites": [["Ba", "3a", 0, 0, 0], ["Ba", "6c", 0, 0, 0.2122], ["W", "6c", 0, 0, 0.3944], ["O", "9e", 0.5, 0, 0], ["O", "18h", 0.1584, 0.8416, 0.5624]], "relaxed_in": "r²SCAN", "starting_structure": "a calculated one from the Open Quantum Materials Database"}, "ground_state": {"method": "r²SCAN", "program": "our DFT code", "energy_above_hull_meV_per_atom": 0, "magnetic_order": "none"}, "notes_on_the_results": {"notes": ["No conductivity was calculated, since the Boltzmann equation needs every phonon to be real.", "There are imaginary modes at 2 of the 4 wavevectors that were calculated. The lowest calculated mode is 72i cm⁻¹ at Γ. It has 89% of its kinetic energy on O, and moves the atoms mostly perpendicular to c. O moves furthest. So the crystal would distort at 0 K, unless zero-point motion prevents it. Heat can make such a structure stable, which harmonic phonons can't show."]}, "run_times": {"this_property": ["Our DFT code, r²SCAN single point (14 atoms, 128 k-points): 15 s on 4 vCPUs (AMD EPYC).", "Our DFT code, r²SCAN single point, 48 runs: from 9 s (14 atoms, 128 k-points) to 24 s (28 atoms, 64 k-points) on 16 vCPUs (AMD EPYC), summing to 14 min.", "Our DFT code, r²SCAN DFPT permittivity and Born charges with their ground state (14 atoms, 4×4×4 k-mesh, further k-points of its own for the field's response): 14 s on 16 vCPUs (AMD EPYC).", "phonopy, phonon spectrum and thermal properties from given force constants (14 atoms): 11 s on 4 vCPUs (Intel Xeon).", "phonopy, phonon density of states from given force constants (14 atoms): 5 s on 4 vCPUs (Intel Xeon).", "Together these used 3.9 vCPU-hours."]}}